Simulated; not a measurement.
{"formula": "K2Hg3Sn2S8", "space_group": "Aea2", "property": "the band gap in LAK, TASK, mTASK or HLE17, semilocal stand-ins for a hybrid", "method": {"name": "a meta-GGA made for gaps, starting from the crystal as relaxed in r²SCAN+rVV10", "program": "VASP 6.6.1", "settings": {"functional": "LAK"}, "run_in": "LAK", "in_general": "Each meta-GGA is self-consistent on the ground state's structure and magnetic order, without spin–orbit coupling. Against measured gaps, our mean signed errors for s–p semiconductors and for insulators over 4.5 eV were: TASK +0.1 and −0.5 eV, mTASK +0.4 and +0.5, LAK −0.2 and −2.4, HLE17 −0.3 and −1.7, and r²SCAN −0.6 and −2.5. All were low for oxides with empty d shells, and TASK averaged −0.7 in oxides and fluorides. VASP gives the levels, and our own scripts find the band edges. Any check in GPAW calls Libxc through a wrapper of our own for LAK and HLE17, and makes some of its PAW files afresh."}, "values": {"band_gap_in_LAK_in_eV": 1.78, "excess_of_the_least_direct_gap_over_the_band_gap_in_LAK_in_eV": 0.7}, "structure": {"cell": {"a": 19.596, "b": 9.959, "c": 8.32}, "sites": [["K", "8b", 0.1203, 0.213, 0], ["Hg", "4a", 0, 0, 0.3497], ["Hg", "8b", 0.2448, 0.4648, 0.1837], ["Sn", "8b", 0.1315, 0.2188, 0.5017], ["S", "8b", 0.0275, 0.2308, 0.3432], ["S", "8b", 0.124, 0.0163, 0.6608], ["S", "8b", 0.1331, 0.4212, 0.6614], ["S", "8b", 0.2308, 0.2158, 0.343]], "relaxed_in": "r²SCAN+rVV10", "starting_structure": "a measured one from the Crystallography Open Database"}, "notes_on_the_results": {"notes": ["Band gap in LAK, by VASP, on the structure that r²SCAN+rVV10 gave: 1.78 eV, indirect, from the zone-boundary point k = (0, 1, 0) to Γ. The least direct gap is 2.48 eV, at Γ. Here k is in the reciprocal axes of the conventional cell.", "Band gap in r²SCAN+rVV10 itself, by our DFT code in the ground state: 1.55 eV, indirect, from the zone-boundary point k = (0, 1, 0) to Γ."]}, "run_times": {"this_calculation": ["VASP, LAK ground state and band-edge search (30 atoms, 16 k-points): 39 min on 16 vCPUs (AMD EPYC)."]}}